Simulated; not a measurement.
{"formula": "Ba2CdUO6", "space_group": "Fm-3m", "property": "large polarons", "method": {"name": "r²SCAN, by Fröhlich's model and Feynman's solution of it, from the band masses, the Born charges and the vibrations at Γ", "program": "dft", "known_error": "In our tests on six simple semiconductors and halides, the electrons' coupling lay within 20% of the value that follows from measurements in five (listed by Devreese, arXiv:cond-mat/0004497) and was half of it in CuCl (whose measured phonon we took from memory), and holes, edges of d or f bands and compounds of Pb, Bi or Po weren't tested."}, "notes": ["Spin–orbit coupling is left out. Where an edge is made of the levels of U, other than s levels, it can change that carrier's mass severalfold, and the other values change with the mass.", "Masses are in electron masses, at the polar phonons' energy from each band edge, and α is the Fröhlich coupling. The model leaves out short-range forces, which can trap a carrier whatever its α.", "The remaining notes are on the crystal's structure and ground state.", "A real form can lie above another if it is made at high pressure or temperature. DFT can also misrank two forms, as r²SCAN puts rutile above anatase, and hcp Co above bcc.", "Where empty 5f levels set the gap, that in r²SCAN can be far narrower than a hybrid functional's, and we haven't tested it against measurement.", "With spin–orbit coupling a gap in r²SCAN is usually too narrow, so it needn't be nearer the real one than the gap without."], "caution": "Some of these results are doubtful; see the notes after them.", "values": {"electron_frohlich_coupling": null, "electron_polaron_binding_meV": null, "electron_polaron_mass_m_e": null, "hole_frohlich_coupling": null, "hole_polaron_binding_meV": null, "hole_polaron_mass_m_e": null, "mean_longitudinal_polar_phonon_meV": null}, "structure": {"cell": {"a": 8.651}, "sites": [["Ba", "8c", 0.25, 0.25, 0.25], ["Cd", "4a", 0, 0, 0], ["U", "4b", 0.5, 0.5, 0.5], ["O", "24e", 0.2606, 0, 0]], "relaxed_in": "r²SCAN", "starting_structure": "a calculated one from the Materials Project"}, "ground_state": {"method": "r²SCAN", "program": "dft", "energy_above_hull_meV_per_atom": 20, "magnetic_order": "none"}, "notes_on_the_results": {"notes": ["A vibration at Γ is imaginary, at 134i cm⁻¹, so the crystal would distort. That vibration's kinetic energy is 100% O.", "ε∞ is 4.34. What follows is for the undistorted crystal, and leaves out any vibration that stays imaginary with the long wave's own field. By the others, 1/ε∞ − 1/ε₀, as a mean over directions, is 0.205. The longitudinal polar modes that screen most lie between 14 and 86 meV. One mean stands for them only roughly. Of all this, only ε∞ counts as a value.", "Electrons, at L: the conductivity mass is 82, and α uses ⟨√m⟩² = 87. Summed over the polar modes, α is 38.05, and with a mean phonon of 39 meV the length √(ħ/2mω) is 1.1 Å. The polaron is bound by 6030 meV, and its mass is 3900000. The polaron's binding and mass are unsure, since so strongly coupled a carrier may well trap itself and hop, which a large polaron's model doesn't describe. None of these numbers for the electrons counts as a value, since the crystal would distort, and since in r²SCAN another valley at X, or a flat stretch of the band, lies within 0.05 eV of their edge, and the model leaves that out.", "Holes, at L: the conductivity mass is 1.5, and α uses ⟨√m⟩² = 1.8, over 2 bands. Summed over the polar modes, α is 5.55, and with a mean phonon of 39 meV the length √(ħ/2mω) is 7.3 Å. The polaron is bound by 236 meV, and its mass is 11. With the band's anisotropy, the coupling is taken to add to the polaron's mass as α = 6.13 would in a round band. The bands' mixing, which is left out, would make the polaron heavier. By direction and band, the masses run from about 0.59 to 11 or more, so one mass stands for them only roughly. The polaron's binding and mass are unsure, since so strongly coupled a carrier may well trap itself and hop, which a large polaron's model doesn't describe. None of these numbers for the holes counts as a value, since the crystal would distort.", "The remaining notes are on the crystal's structure and ground state.", "The crystal lies 20 meV per atom above another structure of this formula, one from OQMD in space group C2/m."]}, "run_times": {"this_property": ["r²SCAN DFPT Γ-point phonons, permittivity and Born charges with their ground state (10 atoms, 5×5×5 k-mesh, 6×6×6 k-mesh for the field's response in a reduced basis, 10×10×10 k-mesh for the sum of the electric susceptibility): 1.9 min on 16 vCPUs (AMD EPYC).", "r²SCAN single point with band energies, 4 runs (10 atoms, 4×4×4 k-mesh): from 5 s (bands at 9 k-points) to 9 s (bands at 11 k-points) on 4 vCPUs, summing to 26 s.", "Together these used 32 vCPU-minutes."]}}